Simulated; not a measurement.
{"material": "amorphous Sc₀.₇Hf₀.₃O₁N₀.₄₃ on 4H-SiC", "family": "amorphous insulators on GaN and silicon carbide", "design": {"channel": "4H-SiC", "host": "Sc", "guest": "Hf", "share": 0.3, "nitrogen": 0.3}, "what": "one cell of amorphous Sc₀.₇Hf₀.₃O₁N₀.₄₃", "formula": "Hf13Sc31N19O44", "method": "Quenched from the melt with the learned potential PET-MAD, which also gave the vibrations, and relaxed with its cell in r²SCAN (our DFT code). The gap with vibrations is from one snapshot, so its difference from the gap at rest is noisy. A gap is at Γ. It passes over one filled level for every 20 anions, and up to as many empty ones that are spread over fewer than ten atoms. Our DFT code is version 0.2.0, and VASP is version 6.6.1, in our patched build r10. PET-MAD gives forces in two ways, as the gradient of its energy and by a quicker direct prediction, which needn't agree with it. This cell was quenched with the gradient, and the glasses in the method's own check against measurements with the direct forces. The optical permittivity is from r²SCAN in VASP.", "check_against_measurements": {"summary": "Barriers for holes were compared with 18 photoemission values from three groups, mostly of simple oxides on GaN. A change of insulator within one group's values was 0.63 eV off, against 1.03 eV for predicting no change, but among the metal oxides alone it was hardly better than predicting no change. Barriers for electrons failed the same check (1.6 eV off, no better than no change), and oxynitrides, the interface's own dipole and the other properties are unchecked.", "properties": {"barrier for holes": {"bar": "missed, with an error in a change of 0.63 eV, where 0.5 was allowed and predicting no change gives 1.03", "least_change_taken_as_resolved": "0.65 eV"}}, "failed": {"barrier for electrons": "an error in a change of 1.63 eV, against a bar of 0.50 and 1.60 for predicting no change"}}, "known_limit": "Against 12 measured cases on GaN and SiC, ten of this method's conduction edges were within about 0.8 eV, as often high as low. MgO's was about 3 eV too low, and that of an oxide of Al and Ti 1.5 eV too high. So a change in the barrier for electrons between insulators was no better than predicting none.", "caveats": ["By our own rule, a cell is partly crystallised if its cations' strongest Bragg peak is over half a perfect crystal's. Glassy ones have 0.15 to 0.4 of it, and some lie between.", "The hybrid's gaps of these glasses can miss those of real films by about 2 eV either way. Silica's is 9.9 eV against a measured 8.9 (Afanas'ev and Stesmans, 2000), and MgO's barriers on GaN are 2.3 eV for holes and 0.1 for electrons, against a measured 1.2 and 2.8 (Supardan and colleagues, 2019)."], "quench_ps": 13.8, "partly_crystallised": false, "density_g_cm3": 5.682, "optical_permittivity_zz": 5.153, "gap_ev": {"r2scan": 3.171, "hse06": 4.054, "dielectric_dependent_pbe0": 4.346, "dielectric_dependent_pbe0_with_vibrations": 4.087}, "cations": {"Hf": {"anions_around": 5.769, "median_bond_angstrom": 2.095}, "Sc": {"anions_around": 5.806, "median_bond_angstrom": 2.156}}, "largest_force_left_ev_angstrom": 0.027, "structure_from_learned_potential": {"lattice_angstrom": [[11.122, 0.0, 0.0], [0.0, 11.122, 0.0], [0.0, 0.0, 11.122]], "sites_fractional": [["O", 0.172, 0.7203, 0.5135], ["Sc", 0.6707, 0.4027, 0.6514], ["Sc", 0.8397, 0.9958, 0.2796], ["O", 0.4718, 0.2035, 0.3679], ["Hf", 0.0117, 0.8052, 0.4913], ["Hf", 0.306, 0.2576, 0.3025], ["Hf", 0.1945, 0.0284, 0.8446], ["Sc", 0.3231, 0.7497, 0.398], ["Sc", 0.9474, 0.8767, 0.756], ["Sc", 0.2705, 0.5385, 0.1527], ["N", 0.0851, 0.4628, 0.5293], ["O", 0.3099, 0.2553, 0.1182], ["O", 0.1758, 0.1648, 0.3923], ["O", 0.6496, 0.3564, 0.2343], ["O", 0.1908, 0.0113, 0.0404], ["O", 0.4667, 0.8309, 0.3162], ["O", 0.8075, 0.0995, 0.1134], ["Sc", 0.7408, 0.5096, 0.1215], ["O", 0.9171, 0.7315, 0.6289], ["O", 0.3991, 0.398, 0.931], ["O", 0.2128, 0.5987, 0.3127], ["O", 0.6216, 0.4224, 0.0182], ["O", 0.0375, 0.1657, 0.1967], ["Sc", 0.3635, 0.0711, 0.0729], ["O", 0.8631, 0.3746, 0.0526], ["N", 0.2973, 0.8881, 0.8071], ["O", 0.33, 0.0656, 0.2525], ["O", 0.5017, 0.277, 0.7169], ["N", 0.4786, 0.8986, 0.0493], ["N", 0.728, 0.9242, 0.9372], ["N", 0.6603, 0.6103, 0.2623], ["O", 0.9454, 0.7581, 0.9025], ["Sc", 0.6683, 0.2148, 0.3471], ["Sc", 0.4458, 0.9407, 0.6505], ["Sc", 0.5278, 0.5574, 0.9267], ["Sc", 0.147, 0.0131, 0.2609], ["O", 0.0475, 0.2384, 0.9638], ["N", 0.5482, 0.5135, 0.7481], ["O", 0.3892, 0.7909, 0.5714], ["Sc", 0.8986, 0.3289, 0.8491], ["O", 0.1229, 0.6456, 0.7702], ["Sc", 0.4838, 0.2041, 0.5526], ["Sc", 0.2816, 0.5117, 0.4943], ["O", 0.4041, 0.4195, 0.2576], ["N", 0.6584, 0.6779, 0.9928], ["O", 0.6302, 0.043, 0.276], ["O", 0.0466, 0.9681, 0.4146], ["Sc", 0.5694, 0.8286, 0.8745], ["Hf", 0.4744, 0.0026, 0.37], ["N", 0.1736, 0.6893, 0.0569], ["Sc", 0.51, 0.1869, 0.8695], ["Sc", 0.7277, 0.0532, 0.8102], ["Hf", 0.8049, 0.7781, 0.019], ["N", 0.5472, 0.1656, 0.0554], ["O", 0.0139, 0.199, 0.5546], ["Sc", 0.7087, 0.8988, 0.5655], ["Sc", 0.0027, 0.233, 0.373], ["O", 0.1405, 0.4508, 0.0373], ["Sc", 0.9866, 0.5594, 0.6718], ["O", 0.4169, 0.6293, 0.0969], ["O", 0.3292, 0.1501, 0.9016], ["Sc", 0.5159, 0.6436, 0.6167], ["Sc", 0.5484, 0.7393, 0.1652], ["O", 0.8158, 0.8553, 0.4199], ["N", 0.8394, 0.1495, 0.3896], ["N", 0.5721, 0.0128, 0.5267], ["Sc", 0.3257, 0.7842, 0.9825], ["Hf", 0.0774, 0.7578, 0.1975], ["O", 0.0122, 0.0013, 0.8705], ["O", 0.2094, 0.8435, 0.2812], ["Hf", 0.0504, 0.512, 0.3614], ["O", 0.1902, 0.1361, 0.699], ["N", 0.8259, 0.007, 0.6611], ["O", 0.8874, 0.6447, 0.131], ["Sc", 0.9901, 0.0547, 0.043], ["Hf", 0.0252, 0.3357, 0.1245], ["Sc", 0.2452, 0.7508, 0.6847], ["Hf", 0.3867, 0.4197, 0.7329], ["Hf", 0.8283, 0.1781, 0.573], ["Hf", 0.8008, 0.7208, 0.2922], ["N", 0.659, 0.2658, 0.5253], ["N", 0.734, 0.2258, 0.8653], ["N", 0.9787, 0.6826, 0.35], ["Sc", 0.488, 0.3416, 0.1118], ["Hf", 0.0525, 0.6118, 0.927], ["O", 0.9344, 0.3924, 0.2864], ["N", 0.3312, 0.3445, 0.5505], ["Sc", 0.5662, 0.4934, 0.3658], ["N", 0.7288, 0.8478, 0.1811], ["N", 0.9858, 0.9134, 0.1693], ["O", 0.545, 0.0255, 0.795], ["O", 0.4309, 0.6, 0.4339], ["Hf", 0.6365, 0.9955, 0.0916], ["Sc", 0.2332, 0.3095, 0.9435], ["O", 0.4331, 0.7033, 0.8663], ["O", 0.0936, 0.9001, 0.6478], ["O", 0.6006, 0.8061, 0.6852], ["Sc", 0.1556, 0.0492, 0.5454], ["O", 0.3328, 0.5773, 0.654], ["O", 0.644, 0.5355, 0.5261], ["Sc", 0.1568, 0.3043, 0.6225], ["Sc", 0.7238, 0.2515, 0.0436], ["O", 0.8493, 0.3411, 0.6677], ["O", 0.208, 0.376, 0.7794], ["O", 0.3409, 0.0295, 0.5177], ["O", 0.1569, 0.3767, 0.2693], ["N", 0.9398, 0.5012, 0.836]]}, "structure_after_r2scan": {"lattice_angstrom": [[10.82, 0.248, -0.149], [0.248, 11.249, 0.066], [-0.149, 0.066, 11.254]], "sites_fractional": [["O", 0.178, 0.7155, 0.5176], ["Sc", 0.6734, 0.3979, 0.6562], ["Sc", 0.8483, 0.9949, 0.2867], ["O", 0.4689, 0.204, 0.3683], ["Hf", 0.0081, 0.8005, 0.4971], ["Hf", 0.3015, 0.2614, 0.2941], ["Hf", 0.1941, 0.0357, 0.8347], ["Sc", 0.3333, 0.7814, 0.4192], ["Sc", 0.9482, 0.8733, 0.7575], ["Sc", 0.2706, 0.5464, 0.1449], ["N", 0.0811, 0.4554, 0.518], ["O", 0.2995, 0.2629, 0.1104], ["O", 0.1885, 0.181, 0.4139], ["O", 0.6458, 0.3608, 0.2463], ["O", 0.1985, 0.9973, 0.0239], ["O", 0.4852, 0.8351, 0.3239], ["O", 0.8125, 0.0973, 0.1156], ["Sc", 0.7538, 0.4851, 0.1564], ["O", 0.9254, 0.7276, 0.635], ["O", 0.3989, 0.4004, 0.9266], ["O", 0.1865, 0.5881, 0.2955], ["O", 0.6254, 0.4286, 0.0339], ["O", 0.0491, 0.1585, 0.1994], ["Sc", 0.3591, 0.0775, 0.0668], ["O", 0.8666, 0.3662, 0.0443], ["N", 0.301, 0.8948, 0.8139], ["O", 0.3256, 0.0754, 0.2434], ["O", 0.5105, 0.2843, 0.7162], ["N", 0.4738, 0.9067, 0.0544], ["N", 0.7254, 0.9262, 0.9426], ["N", 0.6603, 0.6088, 0.2683], ["O", 0.9394, 0.7569, 0.9007], ["Sc", 0.6677, 0.2143, 0.3468], ["Sc", 0.4148, 0.9645, 0.6577], ["Sc", 0.5291, 0.5644, 0.931], ["Sc", 0.1575, 0.9948, 0.2738], ["O", 0.0562, 0.2373, 0.9591], ["N", 0.5565, 0.5141, 0.7555], ["O", 0.3958, 0.7987, 0.5965], ["Sc", 0.9023, 0.3279, 0.8525], ["O", 0.1315, 0.6391, 0.7803], ["Sc", 0.4901, 0.2163, 0.5511], ["Sc", 0.275, 0.5321, 0.4893], ["O", 0.3948, 0.4204, 0.2539], ["N", 0.6455, 0.6932, 0.9869], ["O", 0.6364, 0.0439, 0.2801], ["O", 0.0358, 0.9625, 0.4105], ["Sc", 0.5578, 0.8347, 0.8739], ["Hf", 0.4707, 0.0074, 0.3627], ["N", 0.1692, 0.692, 0.0549], ["Sc", 0.5091, 0.1927, 0.8674], ["Sc", 0.7289, 0.051, 0.8137], ["Hf", 0.7999, 0.7723, 0.0212], ["N", 0.5456, 0.1727, 0.056], ["O", 0.0241, 0.1862, 0.5613], ["Sc", 0.692, 0.9055, 0.5706], ["Sc", 0.0061, 0.2355, 0.3707], ["O", 0.1368, 0.4532, 0.0363], ["Sc", 0.0015, 0.5559, 0.6736], ["O", 0.4183, 0.6347, 0.0966], ["O", 0.3229, 0.1556, 0.8978], ["Sc", 0.5277, 0.6469, 0.6297], ["Sc", 0.543, 0.745, 0.1633], ["O", 0.8035, 0.856, 0.4291], ["N", 0.8462, 0.15, 0.3911], ["N", 0.5396, 0.0236, 0.5333], ["Sc", 0.3126, 0.7988, 0.9874], ["Hf", 0.0755, 0.7474, 0.2009], ["O", 0.0082, 0.0067, 0.8641], ["O", 0.2201, 0.8272, 0.2721], ["Hf", 0.0326, 0.5095, 0.3534], ["O", 0.2618, 0.1028, 0.668], ["N", 0.8194, 0.0052, 0.6597], ["O", 0.8956, 0.6425, 0.138], ["Sc", 0.9964, 0.0442, 0.0457], ["Hf", 0.0329, 0.3262, 0.1198], ["Sc", 0.2584, 0.7461, 0.7033], ["Hf", 0.3892, 0.4268, 0.7298], ["Hf", 0.8352, 0.1734, 0.5749], ["Hf", 0.7911, 0.7255, 0.3015], ["N", 0.6642, 0.266, 0.5239], ["N", 0.7298, 0.2224, 0.8661], ["N", 0.972, 0.6854, 0.3599], ["Sc", 0.4862, 0.3467, 0.1104], ["Hf", 0.049, 0.6085, 0.9299], ["O", 0.914, 0.3969, 0.2695], ["N", 0.345, 0.3632, 0.5443], ["Sc", 0.5593, 0.5002, 0.3715], ["N", 0.7305, 0.8475, 0.1807], ["N", 0.9956, 0.9136, 0.1734], ["O", 0.5396, 0.0311, 0.7944], ["O", 0.4227, 0.6146, 0.4279], ["Hf", 0.6386, 0.9966, 0.0939], ["Sc", 0.2318, 0.3177, 0.9339], ["O", 0.4147, 0.7036, 0.8641], ["O", 0.0948, 0.9014, 0.6503], ["O", 0.6156, 0.8033, 0.6952], ["Sc", 0.1496, 0.0387, 0.5374], ["O", 0.3383, 0.5823, 0.6514], ["O", 0.6418, 0.5328, 0.5321], ["Sc", 0.1774, 0.2977, 0.5944], ["Sc", 0.7259, 0.2481, 0.0391], ["O", 0.8533, 0.3261, 0.6747], ["O", 0.2105, 0.3594, 0.7601], ["O", 0.2998, 0.965, 0.4514], ["O", 0.1387, 0.3653, 0.2733], ["N", 0.9446, 0.4975, 0.8301]]}, "run_times": ["r²SCAN and HSE06 on the channel's crystal in our DFT code (8 atoms): 8 s on 16 vCPUs (Intel Xeon).", "melt and quench of the insulator on the channel with PET-MAD, 10 runs (276 atoms): 766 to 2,178 s each on 16 vCPUs (AMD EPYC, Intel Xeon).", "r²SCAN relaxation of the stack in our DFT code, 10 runs (372 atoms): 337 to 952 s each on 16 vCPUs (Intel Xeon).", "melt, quench and vibrations of the glass with PET-MAD, on its energy's gradient, 6 runs (107 atoms): 3,711 to 3,853 s each on 4 vCPUs (AMD EPYC).", "r²SCAN relaxation of the glass in our DFT code, 6 runs (107 atoms): 120 to 428 s each on 16 vCPUs (AMD EPYC, Intel Xeon).", "levels of the glass in our DFT code, once with HSE06 and twice with dielectric-dependent PBE0, 6 runs (107 atoms): 414 to 882 s each on 16 vCPUs (AMD EPYC, Intel Xeon)."]}